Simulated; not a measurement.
{"formula": "Mn3O5F", "space_group": "C2/m", "property": "electric field gradients and quadrupole couplings", "method": {"name": "r²SCAN+U (U = 1.7 eV on Mn)", "program": "dft", "known_error": "In our tests on 74 crystals, none a known magnet or with a U, 83 quadrupole couplings lay typically 10% from the measured ones, but small ones can be far off, and in four salts with nearly degenerate d orbitals Fe's Mössbauer splittings were mostly 1.6 to 3 times too large."}, "notes": ["The gradients are for atoms at rest. Vzz is the tensor's principal value of largest size. A coupling is the size of eQVzz/h, for the isotope's tabulated quadrupole moment Q (Stone, IAEA, INDC(NDS)-0833, 2021). A site's number counts its element's sites in the structure's order.", "The gradients are those of the magnetic state, whose order, uneven filling of the orbitals or slight distortion can give a site a gradient or an asymmetry that the structure's symmetry forbids. Where it makes a site's atoms differ, the largest is given. An NQR line leaves out the hyperfine field of that order, which would split it.", "The remaining notes are on the crystal's structure and ground state.", "r²SCAN+U can choose the wrong magnetic order, or give one to a crystal that really has none."], "caution": "Some of these results are doubtful; see the notes after them.", "values": {"sites": {"Mn1": {"Vzz_1e21_V_per_m2": -1.91, "asymmetry": 0.44, "Vzz_axis": "along b (towards a neighbouring O)", "isotope": "55Mn", "quadrupole_coupling_size_MHz": 15.2, "highest_NQR_line_MHz": 4.41}, "Mn2": {"Vzz_1e21_V_per_m2": 1.37, "asymmetry": 0.85, "Vzz_axis": "along b", "isotope": "55Mn", "quadrupole_coupling_size_MHz": 10.9, "highest_NQR_line_MHz": 2.96}, "Mn3": {"Vzz_1e21_V_per_m2": 2.37, "asymmetry": 0.22, "Vzz_axis": "towards a neighbouring F", "isotope": "55Mn", "quadrupole_coupling_size_MHz": 18.9, "highest_NQR_line_MHz": 5.62}, "Mn4": {"Vzz_1e21_V_per_m2": -2.18, "asymmetry": 0.9, "Vzz_axis": "at 88° to its shortest bond (to O)", "isotope": "55Mn", "quadrupole_coupling_size_MHz": 17.4, "highest_NQR_line_MHz": 4.68}, "O1": {"Vzz_1e21_V_per_m2": -11.4, "asymmetry": 0.08, "isotope": "17O", "quadrupole_coupling_size_MHz": 7.07, "highest_NQR_line_MHz": 2.12}, "O2": {"Vzz_1e21_V_per_m2": -12.4, "asymmetry": 0.3, "isotope": "17O", "quadrupole_coupling_size_MHz": 7.7, "highest_NQR_line_MHz": 2.27}, "O3": {"Vzz_1e21_V_per_m2": -13.3, "asymmetry": 0.33, "isotope": "17O", "quadrupole_coupling_size_MHz": 8.26, "highest_NQR_line_MHz": 2.43}, "O4": {"Vzz_1e21_V_per_m2": -11.3, "asymmetry": 0.24, "isotope": "17O", "quadrupole_coupling_size_MHz": 7.02, "highest_NQR_line_MHz": 2.08}, "F": {"Vzz_1e21_V_per_m2": 10.8, "asymmetry": 0.9}}}, "structure": {"cell": {"a": 8.751, "b": 6.22, "c": 7.041, "beta": 112.95}, "sites": [["Mn", "2a", 0, 0, 0], ["Mn", "2c", 0, 0, 0.5], ["Mn", "4i", 0.3308, 0, 0.3442], ["Mn", "4i", 0.3427, 0, 0.8215], ["O", "4g", 0, 0.3064, 0], ["O", "4i", 0.1042, 0, 0.2987], ["O", "4i", 0.439, 0, 0.6293], ["O", "8j", 0.1679, 0.1939, 0.6699], ["F", "4i", 0.2493, 0, 0.0392]], "relaxed_in": "r²SCAN+U (U = 1.7 eV on Mn)", "starting_structure": "a calculated one from the Materials Project"}, "ground_state": {"method": "r²SCAN+U", "program": "dft", "energy_above_hull_meV_per_atom": 40, "magnetic_order": "ferromagnetic", "kind_of_order_is_decided_in_this_method": false}, "notes_on_the_results": {"notes": ["By Löwdin's projections, Mn1's d orbitals hold 4.99 electrons, and dxy + dx²−y² − (dxz + dyz)/2 − dz² is +0.12, with z along the axis of Vzz; Mn3's d orbitals hold 4.94 electrons, and dxy + dx²−y² − (dxz + dyz)/2 − dz² is −0.02, with z along the axis of Vzz; Mn4's d orbitals hold 4.93 electrons, and dxy + dx²−y² − (dxz + dyz)/2 − dz² is +0.06, with z along the axis of Vzz. These counts move charge from anions to cations, so they compare only between sites with like neighbours, and to about 0.03 electron. A positive imbalance makes Vzz more positive, but uneven p orbitals, which aren't counted, often outweigh it.", "At O1, O2, O3, O4 and F, a coarser mesh of k-points may change the gradient by up to a quarter, or by 0.04 × 10²¹ V/m² where it is small.", "Where the asymmetry is near 1, Vzz's sign and axis say little.", "The remaining notes are on the crystal's structure and ground state.", "Another structure of this formula, one from the Materials Project in space group P-1, lies 6 meV per atom below the crystal.", "The electrons with a U may settle in several states, and this is the lowest that a search found in this cell.", "The crystal comes out as a metal with its U, which suits insulators: a U favours moments, and an order of charges or orbitals that would open a gap can be missed."]}, "run_times": {"this_property": ["r²SCAN+U single point with electric field gradients, 2 runs (18 atoms, spin-polarised): 69 s (486 k-points) and 4.0 min (1,152 k-points) on 16 vCPUs (Intel Xeon).", "r²SCAN+U single point (18 atoms, 486 k-points, spin-polarised): 49 s on 16 vCPUs (AMD EPYC).", "Together these used 95 vCPU-minutes."]}}